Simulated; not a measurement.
{"property": "core-level binding energies and their shifts (XPS)", "surface": "bare TiN(100)", "species": "CO (carbon monoxide), adsorbed whole. Its C is bonded to 1 Ti of the surface.", "structure_from": "r²SCAN+rVV10 in our DFT code relaxed it, after a search with a learned potential. It's the lowest structure found in which the adsorbate stays whole, and its reactions, which may lead lower, weren't searched for. In that functional it lies at -0.94 eV from the clean slab and the free adsorbate.", "series": ["Core levels after adsorption of light diatomic gases on bare TiN(100), changing the molecule", "Core levels after adsorption of CO on the bare (100) faces of cubic nitrides and carbides, changing the compound", "Core levels after adsorption of CO on the metals, nitrides and oxides that meet in selective deposition, changing the surface"], "slab": "The slab was cut from the bulk crystal, with 4 atomic layers. The lowest 2 are held at the bulk's places. Here its cell has 52 Ti, 52 N, C and O in all, on 1.16 nm², which makes 0.86 of the added species per nm².", "definition": "A binding energy is the energy that takes one electron out of that atom's core shell, with the other electrons relaxed and the nuclei held, as in the main line of an X-ray photoelectron spectrum (XPS). It counts from the Fermi level. For a shift from a gas, the clean face's work function is added. A shift is this line less the other, so that a positive one is a higher binding energy. Its initial-state part is the change in the depth of the shell's Kohn–Sham level without a hole, and its final-state part is the rest, which is negative where the hole is better screened. Satellites, multiplets and vibrations are left out.", "method": "Plane-wave PAW DFT in VASP 6.6.1, in r²SCAN, RPBE and PBEsol, all on that one structure, with a cutoff of 450 eV, real-space projectors, Gaussian smearing of 0.15 eV, a Γ-centred 3×3 mesh, and the Coulomb kernel cut off across the vacuum. The PAW files are Ti_sv, N_GW, C and O. Each energy is the difference of two self-consistent total energies, with and without the hole (ΔSCF). The hole is spherical and has no spin, and the rest of the core is frozen. The runs have no spin. The electron goes to the Fermi level. Our own classical correction, for a charge and its mirror image with the calculated dipole, takes out the repulsion of the hole's periodic images. Charges are Bader's, from critic2, and count the hole's own. They're only a rough guide to a shift, since a hole makes its atom's basin swell, and the border between two atoms of one element moves easily. So a species' gain of Bader electrons overstates what the hole draws from the slab, most of all where its atom is bonded to the surface. A bond here is a distance within about 0.4 Å of the sum of two covalent radii.", "scale": "The calculation gives only differences, so each functional is made to match one measured line of each element, which no shift depends on: C 1s at 290.84 eV in CH4 gas (as given by Wang and Chong, 2025); O 1s at 539.9 eV in H2O gas (as given by Ozaki et al., 2016); Ti 2p3/2 at 453.8 eV from the Fermi level in titanium (as given by the X-Ray Data Booklet); N 1s at 405.52 eV in NH3 gas (as given by Jana and Herbert, 2023).", "known_errors": "Our lab check was on faces of metals, clean and with atoms or small molecules. r²SCAN missed 19 measured shifts of the substrate's own top atoms by 0.07 eV on average, or 20% of their mean size (RPBE by 0.06 eV and PBEsol by 0.06 eV), and by 0.1 at most, and had the right sign in 15 of the 15 of 0.2 eV or more. It missed 34 binding energies by 0.20 eV on average, or 0.05% (RPBE by 0.26 eV and PBEsol by 0.27 eV), and by 0.7 at most. In a change of those from one species or surface to another it missed by 0.29 eV, or 23% of the changes' mean size. That met our own marks. It had no case like this one, with such a species on this sort of substrate, so these values' errors may be larger. The scale of Ti is set in a metallic crystal, and carries over to other materials less well. On such scales r²SCAN's binding energies of gases were off from measurements by -0.1 to +0.1 eV for Sn, -1.2 to -0.3 eV for Ti, -1.1 to -0.3 eV for Cr, +0.3 to +0.4 eV for Fe and +0.2 to +0.9 eV for Co (at most 0.3%), and no other element was tested. A distance between such a line and another element's has that error too, and shifts between like compounds should be surer. On the molecules by which we chose the PAW files, r²SCAN's shifts differed on average from those of all-electron PySCF, whose whole core relaxes, by 0.05 eV for C (1%; 10 molecules; 0.03 eV in the final-state part alone), 0.03 eV for O (2%; 8 molecules; 0.05 eV in the final-state part alone), 0.09 eV for Ti (3%; 3 molecules; 0.10 eV in the final-state part alone) and 0.04 eV for N (1%; 8 molecules; 0.02 eV in the final-state part alone). In tests on Al, Cu or Ru, a line moved by 0.02 eV on average and 0.07 at most with the holes twice as far apart, at the same coverage (6 holes, in PBEsol); by 0.01 eV on average and 0.02 at most with a finer k-mesh (6 holes, in PBEsol); by 0.04 eV on average and 0.14 at most with a cutoff of 600 eV and exact projectors (6 holes, in r²SCAN). At the top of a tall species the holes' distance moved one by 0.11 eV. No thicker slab of a metal was tested. No shift of a surface species from a free molecule was checked against measurements, and such a one also has the error of the face's vacuum level. The lines are for this coverage, and include the field of the species in the other cells. In three PBEsol tests outside metals, a quarter of the coverage moved a line by 0.14 to 0.37 eV, or 14 to 27% of the species' change to the vacuum level. A line also depends on its structure: bonds 0.02 Å shorter moved one molecule's Hf 4f by 0.22 eV.", "substrate": {"about": "Its own lines are of a hole in a supercell of 128 atoms of the bulk crystal, at the slab's calculated lattice. The scales' crystals have lattices of their own, so even a pure metal's line can differ a little from the one that sets its scale.", "binding_energy_eV": {"Ti 2p3/2": {"r²SCAN": 454.73, "RPBE": 454.75, "PBEsol": 454.76}, "N 1s": {"r²SCAN": 397.22, "RPBE": 397.22, "PBEsol": 397.43}}, "clean_face's_work_function_eV": {"r²SCAN": 2.71, "RPBE": 2.63, "PBEsol": 2.91}, "work_function_with_the_species_in_r²SCAN_eV": 3.01}, "lines": [{"line": "C 1s", "atom": "C1", "which_is": "C in CO, bonded to O, and to Ti of the surface", "atoms_like_it_with_itself": 1, "bond_lengths_ang": {"O": [1.14], "surface Ti": [2.14]}, "height_over_the_clean_face's_outermost_heavy_atom_ang": 2.1, "binding_energy_eV": {"r²SCAN": 285.68, "RPBE": 285.51, "PBEsol": 285.77}, "shifts": [{"from": "free CO's C bonded to O", "eV": {"r²SCAN": -7.95, "RPBE": -7.98, "PBEsol": -7.72}, "initial-state_part_in_r²SCAN_eV": -0.86, "final-state_part_in_r²SCAN_eV": -7.09}], "in_r²SCAN": {"bader_charge_without_and_with_the_hole_e": [0.86, 0.16], "species'_gain_of_bader_electrons_with_the_hole": 1.18, "correction_for_the_hole's_images_already_included_eV": 0.0}}, {"line": "O 1s", "atom": "O2", "which_is": "O in CO, bonded to C", "atoms_like_it_with_itself": 1, "bond_lengths_ang": {"C": [1.14]}, "height_over_the_clean_face's_outermost_heavy_atom_ang": 3.2, "binding_energy_eV": {"r²SCAN": 533.08, "RPBE": 532.98, "PBEsol": 533.07}, "shifts": [{"from": "free CO's O bonded to C", "eV": {"r²SCAN": -6.86, "RPBE": -6.94, "PBEsol": -6.77}, "initial-state_part_in_r²SCAN_eV": -1.14, "final-state_part_in_r²SCAN_eV": -5.72}], "in_r²SCAN": {"bader_charge_without_and_with_the_hole_e": [-1.15, -0.76], "species'_gain_of_bader_electrons_with_the_hole": 1.08, "correction_for_the_hole's_images_already_included_eV": -0.01}}, {"line": "Ti 2p3/2", "atom": "Ti3", "which_is": "surface Ti bonded to 5 N, and to C of the species", "atoms_like_it_with_itself": 1, "bond_lengths_ang": {"N": [2.14, 2.14, 2.14, 2.14, 2.14], "species C": [2.14]}, "height_over_the_clean_face's_outermost_heavy_atom_ang": 0.0, "binding_energy_eV": {"r²SCAN": 454.58, "RPBE": 454.61, "PBEsol": 454.61}, "shifts": [{"from": "the substrate's own line", "eV": {"r²SCAN": -0.15, "RPBE": -0.15, "PBEsol": -0.15}, "initial-state_part_in_r²SCAN_eV": -0.17, "final-state_part_in_r²SCAN_eV": 0.02}], "in_r²SCAN": {"bader_charge_without_and_with_the_hole_e": [1.79, 1.43], "correction_for_the_hole's_images_already_included_eV": 0.0}}], "agreement_of_the_functionals": {"shifts_whose_sign_they_agree_on": 3, "shifts_whose_sign_they_disagree_on": 0, "their_mean_span": "0.15 eV, or 3% of the shifts' mean size"}, "clean_face's_top_atoms'_binding_energies_in_r²SCAN_eV": ["Ti bonded to 5 N, 0.2 Å deep: 454.80", "Ti bonded to 6 N, 2.2 Å deep: 454.55"], "structure": {"about": "In Å, with z along the outward normal. The atoms with lines are numbered, and the rest of the species and the slab's nearest atoms follow.", "cell_ang": [[10.77, 0.0, 0.0], [0.0, 10.77, 0.0], [0.0, 0.0, 20.0]], "atoms": ["C1 0.00 0.00 0.00", "O2 0.00 -0.02 1.14", "Ti3 0.00 0.02 -2.14", "N 0.00 0.02 -4.27", "N -2.10 -0.40 -2.12", "N -0.42 2.12 -2.12", "N 0.42 -2.08 -2.12", "N 2.10 0.44 -2.12", "Ti 0.41 -2.02 -4.25", "Ti -2.05 -0.39 -4.25", "Ti -0.41 2.06 -4.25", "Ti 2.04 0.43 -4.25", "Ti -2.50 1.68 -2.25", "Ti -1.67 -2.47 -2.25", "Ti 1.66 2.51 -2.25", "Ti 2.49 -1.64 -2.25"]}, "run_times": ["the ground state of a slab in VASP, in PBEsol and then RPBE and then r²SCAN (106 atoms): 3,511 s on 16 vCPUs (Intel Xeon).", "a core hole of a slab in VASP, in PBEsol and then RPBE and then r²SCAN, 3 runs (106 atoms): 2,325 to 3,467 s each on 16 vCPUs (AMD EPYC, Intel Xeon)."]}